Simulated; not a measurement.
{"fragment": "Ni", "formula": "Ni", "covered_by": "CN*, 4 in the cell, or 4.3 a nm²", "face": "NiAl(110)", "about": "Part of a network of reactions for the thermal atomic layer deposition of NiAl on itself. The slab was cut from the crystal at rev-vdW-DF2's lattice (a = 2.881 Å), and is 6.2 Å thick, with its lowest 50% of atoms held and Al and Ni outermost. In rev-vdW-DF2 it had the lowest surface energy of 8 endings of 5 low-index faces that aren't polar, each in its smallest cell, at chemical potentials midway between those of the film's equilibria with its two neighbouring solids. In rev-vdW-DF2's tests of this slab with Cl, CO and an adatom, a finer k-mesh than the energies' moved an energy of adsorption by up to 0.02 eV (1.2%), a wider cell (where the site was the same) by 0.01 eV (1.1%), and more held layers by 0.04 eV (2.9%), where the percentages are of those energies' mean size.", "method": "Plane-wave PAW DFT in our DFT code. rev-vdW-DF2 made the structures and vibrations, from starts that learned potentials proposed, and r²SCAN+rVV10, optB88-vdW and RPBE are single points on those structures. optB88-vdW is close kin to rev-vdW-DF2, so their agreement shows little. RPBE has no dispersion, so it binds large fragments too weakly, to the slab and to each other. A star marks what is adsorbed. Energies are electronic, with no zero-point energy unless they say so. PET-MAD ran with D3 dispersion. The slab is Al32Ni32, with its lowest 32 atoms held, in a cell of 0.94 nm² by 22.5 Å, with a dipole correction. Its k-mesh is 2×2 shifted for structures and 3×3 for energies, which are extrapolated from a Gaussian smearing of 0.2 eV. Each energy had a search for lower electronic states. rev-vdW-DF2's also tested for a magnet, and the other methods have spin only where it found one. In a bond or a structure the slab's atoms are marked (s) and the layer's (l), and z is from the slab's highest atom under the layer alone. Atoms count as bonded within 1.22 times the sum of their covalent radii plus 0.1 Å, and hollows of different stacking aren't told apart. Wavenumbers are with the slab held still, so by the reduced mass the stretch of a bond to one of its atoms is too low, by up to about half where that atom is much the lighter. The layer is held still too, so the stretch of a heavy atom's bond to one of its light atoms can be several times too low. The layer's copies are spectators, and whatever the equation names is added to them. Every structure has that same count, which stay whole on the slab but are arranged anew, and its energy is taken against the layer alone, as its own search arranged it, which needn't be the lowest way. What is added can squeeze the spectators into the rest of a small cell, which can cost more than on a wide face at this coverage. Only a metal atom that is added, bare or in a complex, may bond to spectators, and not if one of its ligands is their like. Any other bond to one counts as another species, and so as another step. Whether such a layer would form, or last at a process's temperature, isn't tested here.", "the_layer_alone_in_rev-vdW-DF2": {"copies_by_their_bonds": {"C to 1 Al and 2 Ni; N to 1 Al and 2 Ni": 4}}, "known_errors": ["Against 9 binding energies of H, O and small molecules on Ru, Rh and Ir, derived from measurements, the mean absolute error was 0.33 eV (29% of the mean size) in rev-vdW-DF2, 0.49 (43%) in r²SCAN+rVV10, 0.33 (29%) in optB88-vdW and 0.29 (25%) in RPBE. In rev-vdW-DF2, all of them were too strong. RPBE's error is mostly that of NH₃ and two alkanes, which it binds too weakly or not at all. In rev-vdW-DF2, 7 differences between them of over 0.2 eV (0.61 on average) were 25% off, and 100% had the right sign. So rev-vdW-DF2 missed our pass mark (0.2 eV and 25%, with differences under 50% off and 85% right in sign). Trends between faces are barely tested. No measured case had a halogen, a precursor or a large ligand, or was on Mo or a compound.", "That check is of clean faces. Among spectators only two values were checked, water's binding among O on Ru and CO's barrier to burning among O on Rh (with 0.44 of a layer, against the measured 0.5), and the mean absolute error was 0.18 eV (20% of the mean size) in rev-vdW-DF2, 0.33 (37%) in r²SCAN+rVV10, 0.18 (21%) in optB88-vdW and 0.27 (30%) in RPBE. These are too few for a pass.", "A lower arrangement may exist. A fragment that is no step's reactant has seldom had such a start.", "Of 161 random states and tops on covered faces, a search twice as long from another seed found one lower by over 0.1 eV for 29 (18%), by 1.12 eV at most, and only a higher one for 25. It found one for 1 of the 2 that had none.", "In 14 random cases with no spin in the narrower cells, VASP's r²SCAN+rVV10 gave the saddles' heights over their two ends within 0.008 eV of this program's on average (1.0% of their mean size), and 0.04 eV at worst."], "search": "The learned potential PET-MAD relaxed 72 starts, and then 32 changes to the lowest. Another learned potential relaxed the lowest again. DFT relaxed 5 of the proposed structures.", "reaction": "Ni(solid) → Ni*", "its_energy_eV": {"covered": {"rev-vdW-DF2": -0.14, "r²SCAN+rVV10": 0.06, "optB88-vdW": -0.15, "RPBE": -0.32, "range": "0.38 eV, 227% of their mean size (0.21 eV without RPBE)", "signs": "differ"}, "clean": {"rev-vdW-DF2": 0.96, "r²SCAN+rVV10": 1.2, "optB88-vdW": 0.92, "RPBE": 0.87}}, "rise_from_the_clean_face_eV": {"rev-vdW-DF2": -1.1, "r²SCAN+rVV10": -1.14, "optB88-vdW": -1.07, "RPBE": -1.19, "range": "0.12 eV, 11% of their mean size (0.07 eV without RPBE)", "signs": "agree"}, "in_rev-vdW-DF2": {"bonded": "Ni to 2 Al and 1 Ni; Ni to a spectator's C; Ni to a spectator's N", "bonded_on_the_clean_face": "Ni to 2 Al and 2 Ni", "bonds_to_the_slab_Å": {"Ni1–Al(s)": [2.37, 2.52], "Ni1–Ni(s)": [2.76]}, "bader_charge_e": 0.02, "work_function_eV": {"the_layer_alone": 4.91, "with_it": 4.95}, "wavenumbers_cm-1": "140 169 344", "to_the_nearest_spectators_Å": ["Ni1–C(l) 1.77", "Ni1–N(l) 1.84", "Ni1–N(l) 4.51"], "structure_Å": "Ni1 0.00 0.00 1.86; Al(s) -0.78 -1.36 -0.11; Al(s) 0.99 0.89 -0.10; Ni(s) -1.59 0.92 -0.20; C(l) -0.65 1.64 1.71; N(l) 0.30 -1.79 2.14; N(l) 3.73 2.49 1.37"}, "run_times": ["a search for a fragment's layers with the learned potential PET-MAD (96 atoms): 3,418 s on 16 vCPUs (AMD EPYC).", "anneals by molecular dynamics, and relaxations with a learned potential, and not DFT (72 atoms): 94 s on one shared H100.", "relaxations with a learned potential, and not DFT, 2 runs (72 to 73 atoms): 1 s each on one shared H100.", "rev-vdW-DF2 relaxation of a slab in our DFT code, 10 runs (72 to 73 atoms): 33 to 192 s each on 16 vCPUs (AMD EPYC, Intel Xeon).", "rev-vdW-DF2 single point on a slab in our DFT code, with a search for lower electronic states, 3 runs (72 to 73 atoms): 22 to 291 s each on 16 vCPUs (AMD EPYC, Intel Xeon).", "a search for a fragment's poses with the learned potential PET-MAD (65 atoms): 42 s on 16 vCPUs (AMD EPYC).", "a search for a fragment's poses among spectators with the learned potential PET-MAD (73 atoms): 192 s on 16 vCPUs (AMD EPYC).", "r²SCAN+rVV10 single point on a slab in our DFT code, with a search for lower electronic states, 2 runs (72 to 73 atoms): 76 to 174 s each on 16 vCPUs (AMD EPYC, Intel Xeon).", "optB88-vdW single point on a slab in our DFT code, with a search for lower electronic states, 2 runs (72 to 73 atoms): 25 to 42 s each on 16 vCPUs (AMD EPYC).", "RPBE single point on a slab in our DFT code, with a search for lower electronic states, 2 runs (72 to 73 atoms): 21 to 23 s each on 16 vCPUs (AMD EPYC).", "rev-vdW-DF2 force constants of an adsorbate by finite differences in our DFT code (73 atoms): 209 s on 16 vCPUs (Intel Xeon)."]}